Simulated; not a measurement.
{"formula": "YScIr2Ga4", "space_group": "Amm2", "property": "electric field gradients and quadrupole couplings", "method": {"name": "r²SCAN", "program": "dft", "known_error": "These runs use's own PAW data, which differ from the ground state's."}, "notes": ["The gradients are for atoms at rest. Vzz is the tensor's principal value of largest size. A coupling is the size of eQVzz/h, for the isotope's tabulated quadrupole moment Q (Stone, IAEA, INDC(NDS)-0833, 2021). A site's number counts its element's sites in the structure's order.", "Spin–orbit coupling is left out, which can move the gradients at and beside Ir. In our tests it moved some heavy elements' by next to nothing, and Bi's in Bi₂Se₃ by over half."], "caution": "Some of these results are doubtful; see the notes after them.", "values": {"sites": {"Y": {"Vzz_1e21_V_per_m2": -8.24, "asymmetry": 0.74}, "Sc": {"Vzz_1e21_V_per_m2": -3.83, "asymmetry": 0.73, "isotope": "45Sc", "quadrupole_coupling_size_MHz": 20.4, "highest_NQR_line_MHz": 4.12}, "Ir1": {"Vzz_1e21_V_per_m2": 10.8, "asymmetry": 0.66, "Vzz_axis": "along a", "isotope": "191Ir", "quadrupole_coupling_size_MHz": 213, "highest_NQR_line_MHz": 114}, "Ir2": {"Vzz_1e21_V_per_m2": 13.2, "asymmetry": 0.45, "Vzz_axis": "along a", "isotope": "191Ir", "quadrupole_coupling_size_MHz": 261, "highest_NQR_line_MHz": 135}, "Ga1": {"Vzz_1e21_V_per_m2": 4.39, "asymmetry": 0.07, "isotope": "69Ga", "quadrupole_coupling_size_MHz": 18.1, "highest_NQR_line_MHz": 9.08}, "Ga2": {"Vzz_1e21_V_per_m2": 6.5, "asymmetry": 0.08, "isotope": "69Ga", "quadrupole_coupling_size_MHz": 26.9, "highest_NQR_line_MHz": 13.5}}}, "structure": {"cell": {"a": 6.648, "b": 4.251, "c": 9.887}, "sites": [["Y", "2a", 0, 0, 0], ["Sc", "2b", 0.5, 0, 0.1645], ["Ir", "2a", 0, 0, 0.2861], ["Ir", "2b", 0.5, 0, 0.8783], ["Ga", "4c", 0.2024, 0, 0.7148], ["Ga", "4c", 0.3069, 0, 0.4451]], "relaxed_in": "r²SCAN", "starting_structure": "a calculated one from the Open Quantum Materials Database"}, "ground_state": {"method": "r²SCAN", "program": "dft", "energy_above_hull_meV_per_atom": 50, "magnetic_order": "none"}, "notes_on_the_results": {"notes": ["By Löwdin's projections in the DFT code, Ir1's d orbitals hold 8.12 electrons, and dxy + dx²−y² − (dxz + dyz)/2 − dz² is +0.05, with z along the axis of Vzz; Ir2's d orbitals hold 8.13 electrons, and dxy + dx²−y² − (dxz + dyz)/2 − dz² is +0.01, with z along the axis of Vzz. These counts move charge from anions to cations, so they compare only between sites with like neighbours, and to about 0.03 electron. A positive imbalance makes Vzz more positive, but uneven p orbitals, which aren't counted, often outweigh it.", "The gradient at Ir1 and Ir2 is less sure than the known error says.", "At Y, Sc, Ga1 and Ga2, a coarser mesh of k-points may change the gradient by up to a quarter, or by 0.04 × 10²¹ V/m² where it is small."]}, "run_times": {"this_property": ["r²SCAN single point with electric field gradients (8 atoms, 3,000 k-points): 3.2 min on 4 vCPUs (Intel Xeon).", "r²SCAN single point with electric field gradients on a coarser k-mesh as a check (8 atoms, 1,350 k-points): 91 s on 4 vCPUs (Intel Xeon).", "r²SCAN single point (8 atoms, 600 k-points): 66 s on 4 vCPUs (AMD EPYC).", "Together these used 23 vCPU-minutes."]}}